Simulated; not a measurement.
{"material": "amorphous Ca₀.₇Si₀.₃O₁.₁₁N₀.₁₂ on InP", "family": "amorphous insulators on silicon, germanium and other cubic channels", "design": {"channel": "InP", "host": "Ca", "guest": "Si", "share": 0.3, "nitrogen": 0.1}, "what": "band alignment of amorphous Ca₀.₇Si₀.₃O₁.₁₁N₀.₁₂ and InP(001), as the mean of 10 stacks", "method": "A stack is periodic, with two abrupt interfaces on InP(001), and has no native oxide, interlayer or hydrogen. No fixed charge is added. Both of the channel's faces end in In. The insulator has just enough extra anions to take the electrons of the faces' cut bonds. The insulator was melted and quenched between the faces by the learned potential PET-MAD, with every mass set to 25 u, under restraints that keep the channel whole, its back bonds free of anions, the anions apart and the film unpolarised. Then r²SCAN relaxed it for up to about eight steps at one k-point, with the channel's inner planes held, and lined up the two sides by the potentials at their atoms. The insulator's edges are medians over 6 cells of the glass alone, which PET-MAD quenched and r²SCAN relaxed. They are from PBE0 with 1/ε∞ of exact exchange, in one snapshot of PET-MAD's zero-point and 300 K vibrations. The channel's edges are HSE06's at r²SCAN's lattice, with the valence edge raised as spin–orbit coupling raises r²SCAN's. The code is our DFT code, but for the channel's lattice and spin–orbit shift and the glass's ε∞, which are VASP's. VASP is version 6.6.1, in our patched build r9 for the channel, and our patched build r10 for the permittivity. Stacks and cells of the glass are tested by their structures, with limits of our own, and those that fail are left out of the means. A stack fails if no chain of bonds leads through its insulator, if it holds a molecule of N₂, or if it partly crystallised. A cell of the glass fails for either of the last two reasons, and also counts as partly crystallised if neighbouring cations' bond-order vectors q₆ overlap by over 0.5 on average. One with a bond between two anions is also run in r²SCAN on 2×2×2 k-points, and fails unless it has a gap of at least 0.5 eV there. Any that fail several tests are counted under only one. The method's own check against measurements was made without these tests. PET-MAD gives forces in two ways, as the gradient of its energy and by a quicker direct prediction, which needn't agree with it. The glass alone was quenched with the gradient. The stacks, and the glasses in the method's own check against measurements, were quenched with the direct forces. On average, the middles of the stacks' films are 90% as dense as the glass. In 1 of the 10 stacks that count, the film has a bond between two anions. The optical permittivity is from r²SCAN in VASP.", "check_against_measurements": {"summary": "This method failed its check, against internal photoemission from one group on 12 channels and photoemission from seven groups on silicon. Between channels, a change in the insulator's conduction edge over the channel's valence edge was 0.68 eV off (root mean square), where 0.5 was allowed and predicting no change gives 0.70. A change of insulator was 0.69 eV off for electrons, against 0.64, and 0.87 for holes, against 0.92. Without silica, both were about twice as far off as predicting no change. Against internal photoemission, the conduction edges of insulators other than silica lay 0.5 eV too low on silicon, on average, and 0.5 eV too high on germanium. Barriers for holes were 0.7 eV too high on average, and Al₂O₃'s and HfO₂'s on silicon 0.9 to 2.3 eV too high. Nine of the alloy channels weren't compared, SiGe among them. The channel's gap, which the barrier for electrons subtracts, is unchecked, as are the density, the permittivity and the bonds.", "properties": {}}, "caveats": ["The potential feels no long-range field, and it sets where the ions near the interface end up, and so the interface's dipole. Melting eight pairs again in r²SCAN moved their mean barriers by up to 0.7 eV, and the standard errors leave that out.", "A stack has a gap if r²SCAN gives it over 0.3 eV at its one k-point. The others are averaged in, and the mean is unsound if they are the majority.", "By our own rule, a cell is partly crystallised if its cations' strongest Bragg peak is over half a perfect crystal's. Glassy ones have 0.15 to 0.4 of it, and some lie between.", "The hybrid's gaps of these glasses can miss those of real films by about 2 eV either way. Silica's is 9.9 eV against a measured 8.9 (Afanas'ev and Stesmans, 2000)."], "percent_of_stacks_with_a_gap": 90.0, "channel_gap_ev": 1.329, "values": {"electron_barrier_ev": 2.591, "hole_barrier_ev": 1.272, "insulator_gap_ev": 5.192, "density_g_cm3": 2.82, "optical_permittivity": 2.977}, "standard_errors_of_sampling": {"electron_barrier_ev": 0.179, "hole_barrier_ev": 0.246, "insulator_gap_ev": 0.314, "density_g_cm3": 0.026, "optical_permittivity": 0.022}, "standard_deviation_between_stacks_ev": 0.31, "with_the_glass_edges_from": {"r2scan": {"electron_barrier_ev": 1.851, "hole_barrier_ev": -0.041}, "hse06": {"electron_barrier_ev": 2.125, "hole_barrier_ev": 0.556}, "dielectric_dependent_pbe0_at_rest": {"electron_barrier_ev": 2.701, "hole_barrier_ev": 1.396}}, "tests_of_the_structures": {"stacks": {"calculated": 10, "passed": 10}, "cells_of_the_glass": {"calculated": 6, "passed": 6}}, "definitions": "The barrier for holes is the channel's valence edge less the insulator's, and that for electrons is the insulator's conduction edge less the channel's. By our own rule, the glass's valence edge passes over one filled level for every 20 anions, which in oxides usually puts it 0.2 to 0.7 eV under the highest, and with nitrogen can put it further. Its conduction edge passes over up to as many empty levels that are spread over fewer than ten atoms.", "run_times": ["r²SCAN and HSE06 on the channel's crystal in our DFT code (8 atoms): 28 s on 16 vCPUs (AMD EPYC).", "melt and quench of the insulator on the channel with PET-MAD, 10 runs (256 atoms): 764 to 1,571 s each on 16 vCPUs (AMD EPYC, Intel Xeon).", "r²SCAN relaxation of the stack in our DFT code, 10 runs (256 atoms): 234 to 544 s each on 16 vCPUs (AMD EPYC, Intel Xeon).", "melt, quench and vibrations of the glass with PET-MAD, on its energy's gradient, 6 runs (112 atoms): 4,088 to 4,231 s each on 4 vCPUs (AMD EPYC).", "r²SCAN relaxation of the glass in our DFT code, 6 runs (112 atoms): 203 to 753 s each on 16 vCPUs (AMD EPYC, Intel Xeon).", "levels of the glass in our DFT code, once with HSE06 and twice with dielectric-dependent PBE0, 6 runs (112 atoms): 311 to 1,165 s each on 16 vCPUs (AMD EPYC, Intel Xeon)."]}